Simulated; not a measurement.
{"formula": "Mg3Mo2Al18", "space_group": "Fd-3m", "property": "phonon spectrum", "method": {"name": "harmonic phonons by finite displacements in r²SCAN", "program": "The DFT code for the forces and phonopy 4.13 for the interpolation, with our own scripts for the force constants and sums", "known_error": "In our tests on crystals that r²SCAN makes metals without moments, the entropy at 298 K was typically 2% from the measured one and at worst 13% too low (13 crystals), the highest optical frequency at Γ, without any longitudinal shift, typically 4% and at worst 14% (14), and the zone's boundary wasn't tested."}, "notes": ["The force constants are from frozen waves at 3 distinct wavevectors, on a superlattice that is at least 20 Å across.", "The electrons are smeared by 0.15 eV, which weakens any anomaly that comes from the Fermi surface.", "The sums over the modes are given whether or not the crystal survives to each temperature, and leave out anharmonicity, thermal expansion and the electrons' part.", "The k-points can move a metal's low modes far: in our tests a denser mesh raised one by half in one metal, and made a large imaginary one real in another.", "An instability that the Fermi surface causes between the calculated wavevectors could be missed, as could a weak one to a uniform strain.", "The Debye temperature is that of a Debye spectrum with the same mean frequency, and can lie far from the usual one, which rests on the sound waves.", "The dispersion's lines are in the reciprocal axes of the conventional cell, and run from Γ up to the wave that doubles the primitive cell. A point with * is interpolated, which is least sure for the lowest branches, and can make a real mode imaginary. Only the lowest and the highest modes are listed, and … stands for the rest."], "values": {"has_imaginary_modes": false, "highest_frequency_cm-1": 423, "optical_frequencies_at_gamma_cm-1": [116, 116, 116, 117, 117, 117, 125, 125, 125, 137, 138, 138, 138, 138, 138, 138, 144, 144, 147, 147, 158, 158, 158, 159, 159, 162, 162, 162, 166, 166, 166, 168, 168, 168, 172, 172, 172, 180, 180, 180, 180, 180, 180, 181, 181, 181, 189, 196, 198, 198, 200, 200, 200, 200, 200, 203, 204, 204, 204, 210, 210, 210, 217, 217, 217, 220, 220, 220, 226, 226, 229, 229, 229, 229, 235, 235, 235, 240, 240, 240, 242, 242, 242, 244, 244, 244, 245, 250, 250, 250, 273, 273, 276, 279, 279, 280, 280, 280, 284, 284, 284, 286, 286, 286, 293, 301, 301, 301, 303, 303, 303, 314, 314, 329, 329, 338, 338, 338, 358, 358, 358, 378, 378, 378, 378, 381, 397, 397, 397, 422, 422, 422, 423, 423, 423], "frequencies_at_zone_boundary_cm-1": {"L": [70, 70, 86, 86, 112, 116, 125, 125, 126, 126, 128, 130, 130, 130, 137, 139, 141, 144, 144, 145, 145, 149, 149, 150, 158, 158, 159, 159, 159, 162, 162, 162, 164, 166, 166, 167, 170, 170, 171, 171, 177, 177, 178, 180, 181, 182, 182, 187, 189, 189, 192, 192, 194, 194, 197, 197, 199, 202, 202, 202, 205, 208, 210, 210, 210, 211, 211, 213, 217, 217, 220, 222, 222, 222, 228, 228, 229, 234, 235, 235, 236, 241, 245, 245, 247, 247, 254, 254, 256, 256, 261, 261, 261, 266, 266, 272, 275, 275, 278, 278, 281, 281, 284, 284, 286, 286, 292, 292, 292, 295, 297, 303, 303, 309, 319, 319, 329, 329, 349, 349, 354, 354, 357, 359, 371, 373, 379, 391, 391, 394, 394, 397, 417, 418, 418, 422, 422, 423], "X": [82, 82, 97, 97, 108, 108, 113, 113, 122, 122, 128, 128, 140, 140, 140, 140, 141, 141, 143, 143, 151, 151, 151, 151, 152, 152, 159, 159, 160, 160, 165, 165, 169, 169, 172, 172, 174, 174, 174, 174, 174, 174, 180, 180, 184, 184, 184, 184, 187, 187, 188, 188, 189, 189, 198, 198, 198, 198, 199, 199, 203, 203, 212, 212, 216, 216, 218, 218, 218, 218, 219, 219, 223, 223, 232, 232, 232, 232, 237, 237, 238, 238, 239, 239, 245, 245, 246, 246, 263, 263, 266, 266, 267, 267, 267, 267, 271, 271, 277, 277, 280, 280, 286, 286, 288, 288, 292, 292, 294, 294, 295, 295, 299, 299, 323, 323, 333, 333, 350, 350, 355, 355, 355, 355, 372, 372, 388, 388, 390, 390, 398, 398, 416, 416, 420, 420, 422, 422]}, "dispersion_cm-1": {"(ζ, 0, 0)": {"ζ = 0": [0, 0, 0, 116, 116, 116, 117, 117, 117, 125, 125, 125, 137, 138, 138, 138, 138, 138, 138, 143, 143, 147, 147, 158, 158, 158, 159, 159, 162, 162, 162, 166, 166, 166, 168, 168, 168, 172, 172, 172, "…", 378, 378, 378, 381, 397, 397, 397, 422, 422, 422, 423, 423, 423], "ζ = 1/2*": [50, 50, 78, 108, 108, 113, 113, 115, 116, 120, 129, 131, 131, 136, 136, 137, 144, 145, 145, 147, 149, 149, "…", 398, 398, 418, 418, 421, 422, 423, 423], "ζ = 1": [82, 82, 97, 97, 108, 108, 113, 113, 122, 122, 128, 128, 140, 140, 140, 140, 141, 141, 143, 143, 151, 151, 151, 151, 152, 152, 159, 159, 160, 160, "…", 390, 390, 398, 398, 416, 416, 420, 420, 421, 421]}, "(ζ, ζ, 0)": {"ζ = 0": [0, 0, 0, 116, 116, 116, 117, 117, 117, 125, 125, 125, 137, 138, 138, 138, 138, 138, 138, 143, 143, 147, 147, 158, 158, 158, 159, 159, 162, 162, 162, 166, 166, 166, 168, 168, 168, 172, 172, 172, "…", 378, 378, 378, 381, 397, 397, 397, 422, 422, 422, 423, 423, 423], "ζ = 1/2*": [61, 70, 98, 100, 102, 106, 113, 123, 125, 125, 126, 129, 130, 135, 138, "…", 416, 418, 419, 422, 422, 423], "ζ = 1": [82, 82, 97, 97, 108, 108, 113, 113, 122, 122, 128, 128, 140, 140, 140, 140, 141, 141, 143, 143, 151, 151, 151, 151, 152, 152, 159, 159, 160, 160, "…", 390, 390, 398, 398, 416, 416, 420, 420, 421, 421]}, "(ζ, ζ, ζ)": {"ζ = 0": [0, 0, 0, 116, 116, 116, 117, 117, 117, 125, 125, 125, 137, 138, 138, 138, 138, 138, 138, 143, 143, 147, 147, 158, 158, 158, 159, 159, 162, 162, 162, 166, 166, 166, 168, 168, 168, 172, 172, 172, "…", 378, 378, 378, 381, 397, 397, 397, 422, 422, 422, 423, 423, 423], "ζ = 1/4*": [40, 40, 73, 105, 105, 115, 117, 119, 119, 127, 127, 127, 134, 134, 137, 139, 141, 141, 142, 149, 149, 152, 152, "…", 397, 419, 420, 420, 423, 423, 423], "ζ = 1/2": [70, 70, 86, 86, 112, 115, 125, 125, 126, 126, 128, 130, 130, 130, 137, 139, 141, 144, 144, 145, 145, 149, 149, "…", 397, 417, 418, 418, 422, 422, 423]}}, "density_of_states": {"bin_width_cm-1": 25, "percent_of_modes": [0, 0, 1, 2, 4, 9, 14, 13, 11, 10, 8, 10, 3, 3, 4, 5, 4]}, "mean_frequency_cm-1": 233, "mean_frequency_by_element_cm-1": {"Mg": 177, "Mo": 201, "Al": 245}, "debye_temperature_of_the_mean_frequency_K": 446, "widest_gap_cm-1": 17, "branch_groups": [{"branches": 124, "range_cm-1": [0, 359], "kinetic_energy_percent": {"Al": 76, "Mg": 15}}, {"branches": 8, "range_cm-1": [371, 398], "kinetic_energy_percent": {"Al": 96}}, {"branches": 6, "range_cm-1": [415, 423], "kinetic_energy_percent": {"Al": 92}}], "zero_point_energy_meV_per_atom": 43.2, "vibrational_free_energy_meV_per_atom": {"50 K": 43, "100 K": 41, "200 K": 30, "298 K": 8, "600 K": -99, "1000 K": -300}, "vibrational_entropy_J_per_K_mol_atoms": {"50 K": 1.0, "100 K": 5.8, "200 K": 16.8, "298 K": 25.2, "600 K": 41.6, "1000 K": 54.1}, "isochoric_heat_capacity_J_per_K_mol_atoms": {"50 K": 3.2, "100 K": 11.4, "200 K": 19.6, "298 K": 22.3, "600 K": 24.2, "1000 K": 24.7}, "isochoric_specific_heat_at_298_K_J_per_g_K": 0.682, "mean_on_site_force_constant_N_per_m": {"Mg": 48, "Mo": 258, "Al": 108}, "rms_displacement_along_one_axis_at_298_K_Å": {"Mg": 0.113, "Mo": 0.058, "Al": 0.088}, "rms_displacement_along_one_axis_at_0_K_Å": {"Mg": 0.065, "Mo": 0.032, "Al": 0.054}}, "structure": {"origin_choice": 2, "cell": {"a": 14.565}, "sites": [["Mg", "8a", 0.125, 0.125, 0.125], ["Mg", "16c", 0, 0, 0], ["Mo", "16d", 0.5, 0.5, 0.5], ["Al", "48f", 0.4837, 0.125, 0.125], ["Al", "96g", 0.0588, 0.0588, 0.3238]], "relaxed_in": "r²SCAN", "starting_structure": "a calculated one from the Materials Project"}, "ground_state": {"method": "r²SCAN", "program": "dft", "energy_above_hull_meV_per_atom": 0, "magnetic_order": "none"}, "notes_on_the_results": {"notes": ["The zone's boundary is listed only where a wave doubles the cell. The softest mode there has 69% of its kinetic energy on Al and 28% on Mo, and moves the atoms mostly across the wavevector."]}, "run_times": {"this_property": ["r²SCAN single point, 36 runs: from 16 s (46 atoms, 128 k-points) to 4.9 min (92 atoms, 64 k-points) on 16 vCPUs, summing to 1.7 h.", "phonopy, phonon spectrum and thermal properties from given force constants (46 atoms): 3 s on 4 vCPUs (AMD EPYC).", "phonopy, phonon density of states from given force constants (46 atoms): 2 s on 4 vCPUs (AMD EPYC).", "phonopy, phonon dispersion from given force constants (46 atoms): 2 s on 4 vCPUs (AMD EPYC).", "Together these used 27 vCPU-hours."]}}